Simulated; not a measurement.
{"fragment": "N2", "formula": "N2", "face": "HfSi(210)", "about": "Part of a network of reactions for the thermal atomic layer deposition of HfSi on itself. The slab was cut from the crystal at rev-vdW-DF2's lattice (a = 6.878, b = 3.778, c = 5.234 Å), and is 6.0 Å thick, with its lowest 42% of atoms held and Si outermost. In rev-vdW-DF2 it had the lowest surface energy of 39 endings of 9 low-index faces that aren't polar, each in its smallest cell, at chemical potentials midway between those of the film's equilibria with its two neighbouring solids. In rev-vdW-DF2's tests of this slab with Cl, CO and an adatom, a finer k-mesh than the energies' moved an energy of adsorption by up to 0.004 eV (0.2%), a wider cell (where the site was the same) by 0.009 eV (0.5%), and more held layers by 0.07 eV (4.1%), where the percentages are of those energies' mean size.", "method": "Plane-wave PAW DFT. rev-vdW-DF2 made the structures and vibrations, from starts that learned potentials proposed, and r²SCAN+rVV10, optB88-vdW and RPBE are single points on those structures. optB88-vdW is close kin to rev-vdW-DF2, so their agreement shows little, and RPBE has no dispersion, so it binds large fragments too weakly. A star marks what is adsorbed. Each fragment is alone in its cell on a clean face, where a film that grows is crowded and rough. Energies are electronic, with no zero-point energy unless they say so. The slab is Hf24Si24, with its lowest 20 atoms held, in a cell of 1.07 nm² by 22.5 Å, with a dipole correction. Its k-mesh is 2×2 shifted for structures and 3×3 for energies, which are extrapolated from a Gaussian smearing of 0.2 eV. Each energy had a search for lower electronic states. rev-vdW-DF2's also tested for a magnet, and the other methods have spin only where it found one. Free molecules and solids were relaxed in rev-vdW-DF2 too, in cells and meshes of their own, and each method has one cutoff for them and the slab. Atoms count as bonded within 1.22 times the sum of their covalent radii plus 0.1 Å, and hollows of different stacking aren't told apart. Wavenumbers are with the slab held still, so by the reduced mass the stretch of a bond to one of its atoms is too low, by up to about half where that atom is much the lighter.", "search": "The learned potential PET-MAD relaxed 40 starts, which were made by docking it at random sites. It then tried 16 changes to the lowest. Another learned potential relaxed 48 more starts. DFT relaxed 5 of the proposed structures.", "known_errors": ["Against 9 binding energies of H, O and small molecules on Ru, Rh and Ir, derived from measurements, the mean absolute error was 0.33 eV (29% of the mean size) in rev-vdW-DF2, 0.49 (43%) in r²SCAN+rVV10, 0.33 (29%) in optB88-vdW and 0.29 (25%) in RPBE. In rev-vdW-DF2, all of them were too strong. RPBE's error is mostly that of NH₃ and two alkanes, which it binds too weakly or not at all. In rev-vdW-DF2, 7 differences between them of over 0.2 eV (0.61 on average) were 25% off, and 100% had the right sign. So rev-vdW-DF2 missed our pass mark (0.2 eV and 25%, with differences under 50% off and 85% right in sign). Trends between faces are barely tested. No measured case had a halogen, a precursor or a large ligand, or was on Mo or a compound.", "A random 75 early fragments were searched again, about three times as hard and from another seed. In rev-vdW-DF2 that found a state over 0.1 eV lower (3% of a mean formation energy) in 6 of them, by at most 0.8 eV. The larger ones among them had had about 50 to 65 starts on PET-MAD, where later ones have 112."], "adsorption_energy_eV": {"reaction": "N2(g) → N2*", "rev-vdW-DF2": -0.72, "r²SCAN+rVV10": -0.74, "optB88-vdW": -0.75, "RPBE": -0.35, "range": "0.40 eV, 62% of their mean size (0.03 eV without RPBE)", "signs": "agree"}, "formation_energy_eV": {"reaction": "2 NH3(g) → N2* + 3 H2(g)", "rev-vdW-DF2": 0.96, "r²SCAN+rVV10": 1.24, "optB88-vdW": 0.8, "RPBE": 1.26, "range": "0.46 eV, 43% of their mean size (0.44 eV without RPBE)", "signs": "agree"}, "desorption": {"about": "Whole, by detailed balance with an ideal gas, assuming that every collision sticks with no barrier, on 15 sites a nm². It may react sooner. The adsorbate's atoms vibrate harmonically on a rigid slab, with imaginary modes and those under 50 cm⁻¹ raised to that, which understates the entropy of what is loosely bound.", "°C": [200, 300, 400], "rev-vdW-DF2_zero_point_change_on_adsorbing_eV": 0.04, "free_energy_of_adsorption_at_10_Pa_eV": {"rev-vdW-DF2": [0.34, 0.55, 0.75], "r²SCAN+rVV10": [0.32, 0.53, 0.73], "optB88-vdW": [0.31, 0.52, 0.73], "RPBE": [0.71, 0.92, 1.13]}, "log10_rate_constant_per_s": {"rev-vdW-DF2": [7.8, 8.9, 9.8], "r²SCAN+rVV10": [7.5, 8.8, 9.6], "optB88-vdW": [7.5, 8.7, 9.6], "RPBE": [11.8, 12.2, 12.6], "range": [4.3, 3.5, 3.0], "range_without_RPBE": [0.3, 0.2, 0.2]}}, "in_rev-vdW-DF2": {"bonded": "N to 1 Hf", "bonds_to_the_slab_Å": {"N2–Hf(s)": [2.27]}, "own_bonds_Å": {"N1–N2": 1.11}, "bader_charge_e": -0.23, "bader_charges_e": {"N1": 0.06, "N2": -0.28}, "work_function_eV": {"clean": 4.4, "with_it": 4.47}, "d_band_centre_of_the_bonded_atoms_when_clean_eV": 1.36, "largest_move_of_a_slab_atom_Å": 0.08, "wavenumbers_cm-1": "41 61 239 272 295 2158", "poses_and_their_eV_above_it_on_the_structures_mesh": [["N to 1 Hf", 0.0], ["N to 1 Hf", 0.21], ["N to 2 Hf and 1 Si (×2)", 0.27], ["N to 2 Hf; N to 1 Hf", 0.34]], "structure_Å": "N1 0.00 0.00 2.99; N2 0.00 0.13 1.88; Hf(s) 0.01 0.46 -0.37"}, "run_times": ["a search for a fragment's poses with the learned potential PET-MAD (50 atoms): 83 s on 16 vCPUs (Intel Xeon).", "relaxations with a learned potential, and not DFT (50 atoms): 13 s on one shared H100.", "rev-vdW-DF2 relaxation of a slab, 6 runs (48 to 50 atoms): 53 to 112 s each on 16 vCPUs (AMD EPYC, Intel Xeon).", "rev-vdW-DF2 single point on a slab, with a search for lower electronic states, 3 runs (48 to 50 atoms): 25 to 301 s each on 16 vCPUs (Intel Xeon).", "r²SCAN+rVV10 single point on a slab, with a search for lower electronic states, 2 runs (48 to 50 atoms): 90 to 125 s each on 16 vCPUs (AMD EPYC).", "optB88-vdW single point on a slab, with a search for lower electronic states, 2 runs (48 to 50 atoms): 50 to 67 s each on 16 vCPUs (AMD EPYC, Intel Xeon).", "RPBE single point on a slab, with a search for lower electronic states, 2 runs (48 to 50 atoms): 24 to 39 s each on 16 vCPUs (AMD EPYC, Intel Xeon).", "rev-vdW-DF2 force constants of an adsorbate by finite differences in the DFT code (50 atoms): 347 s on 16 vCPUs (Intel Xeon)."]}